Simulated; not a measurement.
{"formula": "Cs5Br2Cl3", "space_group": "C2/m", "property": "refractive index and optical absorption", "method": {"name": "r²SCAN+rVV10 by independent particles, moved to HSE06's gap, without excitons, local fields, phonons or spin–orbit coupling", "program": "dft", "known_error": "In our tests on 54 crystals with direct gaps over 1.2 eV, it missed the refractive index measured below the gap by 3% on average, while Abbe numbers were about a quarter too high, and absorption near the edge was often only half the measured."}, "notes": ["The onsets rest on HSE06's gap, which is too narrow in such halides, and leave out excitons, which lower a real edge and so take back part of that error. In our tests on five, that gap lay from 1.5 eV under the measured edge of absorption to 0.3 above it.", "The remaining notes are on the crystal's structure and ground state.", "The gap of a halide in r²SCAN+rVV10 is typically 25 to 35% too narrow, by our tests."], "caution": "Some of these results are doubtful; see the notes after them.", "values": {"refractive_index_at_long_wavelengths": 1.6, "electronic_permittivity": 2.56, "refractive_index_at_589_nm": 1.62, "refractive_index_at_589_nm_by_polarisation": {"along b": 1.61, "at 52° from c": 1.62, "at 15° from a": 1.63}, "birefringence_at_long_wavelengths": 0.011, "birefringence_at_589_nm": 0.012, "abbe_number": 42, "onset_of_direct_absorption_at_1_per_μm_eV": 5.8, "onset_above_band_gap_eV": 0.07, "onset_of_direct_absorption_at_10_per_μm_eV": 6.46, "direct_absorption_at_589_nm_per_μm": 0, "efficiency_of_an_ideal_solar_cell_0.5_μm_thick_by_direct_absorption_percent": 0.0}, "structure": {"cell": {"a": 17.973, "b": 4.757, "c": 12.779, "beta": 126.7}, "sites": [["Cs", "2a", 0, 0, 0], ["Cs", "4i", 0.0965, 0, 0.4153], ["Cs", "4i", 0.2905, 0, 0.196], ["Br", "4i", 0.333, 0, 0.7323], ["Cl", "2d", 0, 0.5, 0.5], ["Cl", "4i", 0.1142, 0, 0.8716]], "relaxed_in": "r²SCAN+rVV10", "starting_structure": "a calculated one from the Alexandria database"}, "ground_state": {"method": "r²SCAN+rVV10", "program": "dft", "energy_above_hull_meV_per_atom": 74, "magnetic_order": "none"}, "notes_on_the_results": {"notes": ["Every transition is moved up by 0.72 eV, which makes the least direct gap 5.73 eV, as in HSE06. That is also its band gap.", "The transition across r²SCAN+rVV10's least direct gap, at Γ, is allowed: its Kane energy 2|p|²/m is 1.49 eV, as a mean over polarisations. Another strong transition lies only 0.08 eV higher, and isn't counted.", "Some polarisation reaches 1 per μm at 5.75 eV, and at 5.84 eV all of them do, a spread of 0.09 eV. The first polarisation lies along b and the last at 20° from c, 90° apart.", "Up to 13 eV, the mean ε₂, smoothed by 0.1 eV, has peaks of 2.7 at 8.0 eV and 3.0 at 10.0 eV.", "Spin–orbit coupling, which is left out, narrows the least direct gap by 0.12 eV, and may move the onsets by as much."]}, "run_times": {"this_property": ["HSE06 single point with band energies (10 atoms, 24 k-points, bands at 4 k-points): 21 s on 16 vCPUs (Intel Xeon).", "r²SCAN+rVV10 single point with independent-particle optics (10 atoms, 40 k-points, 20-point k-mesh for the optics, 113 bands, k·p interpolation between the k-points): 93 s on 4 vCPUs (Intel Xeon).", "r²SCAN+rVV10 single point with independent-particle optics (10 atoms, 40 k-points, 1 k-point for the optics, 38 empty bands): 36 s on 4 vCPUs (Intel Xeon).", "Together these used 14 vCPU-minutes."]}}